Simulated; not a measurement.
{"material": "amorphous SiO₂/largely crystalline HfO₂ with an oxide layer of 75% Lu and 25% Sc", "family": "dipole layers between amorphous silica and largely crystalline hafnia", "design": {"dopant": "Sc", "codopant": "Lu", "share": 75}, "added_cations_1e14_per_cm2": {"Lu": 5.44, "Sc": 1.81}, "method": "Learned potentials made this structure. NEP89 quenched the two films, and PET-MAD relaxed them, and then, with every mass set to 25 u, melted the middle of the stack at 5000 K, held it at 3200 K for 4.5 ps, cooled it to 1400 K in 9 ps and then to 100 K, and relaxed it. r²SCAN at 500 eV (PAW, Γ point, dipole correction) then relaxed it for up to 12 steps, towards 0.12 eV/Å. Atoms tagged 0 stayed where the potentials put them, and those tagged 2 moved as one body. The undoped stacks' and crystalline oxides' values were calculated beforehand in the DFT code, with the same PAW files. A threshold shift is the vacuum step of a blank, which is the same stack with a layer of HfO₂, less this stack's.", "check_against_measurements": "This method missed its check: for six elements, differences between mean shifts were 0.32 V off, where 0.25 was allowed and predicting no change gives 0.44. That supports a large change's direction, and not its size. The other quantities are unchecked. No measured shift was compared for Lu. Measured with Sc alone, in other stacks: −0.05 V for a whole film of its oxide, with fixed charge taken out (Adachi et al., ECS Transactions 11(4), 157, 2007).", "limits": "There is no silicon channel, gate metal or fixed charge, and the layer was put at the interface by hand. The potentials have no explicit long-range electrostatics. PET-MAD's energies favour large dipoles more than r²SCAN's do, so it probably exaggerates differences between layers. The slab's free faces can set its gap. The melt's height is fixed by an assumed volume for each oxide, which the added thickness mostly repeats.", "note": "This is one small glass. Its step scatters from glass to glass by 0.6 to 1.2 V, depending on the layer, so only the mean of many is a prediction. A state's shares are as the DFT code divides it among the atoms, and another division would give other shares.", "zero_of_the_shifts": "The blank only adds HfO₂ to HfO₂, which should shift nothing, yet its vacuum step lies 0.26 ± 0.05 V from that of the stack with no layer, for an unknown cause. So the zero of these shifts is unsure by about that much, and those from the blank were mostly more negative than the measured ones. This layer's mean shift is negative from the blank and positive from the stack with no layer, so the calculation doesn't show which way it moves a threshold.", "threshold_shift_of_all_cells_V": {"mean": -0.256, "standard_error": 0.078, "cells": 124, "mean_from_the_stack_with_no_layer": 0.012}, "r2SCAN": {"vacuum_step_hafnia_less_silica_eV": -1.327, "slab_gap_eV": 3.78, "highest_filled_state_shares": {"Si": 0.02, "O": 0.93, "Hf": 0.02, "Lu": 0.02, "Sc": 0.01}, "lowest_empty_state_shares": {"Si": 0.0, "O": 0.41, "Hf": 0.59, "Lu": 0.0, "Sc": 0.0}, "threshold_shift_V": -0.694, "largest_force_left_eV_per_angstrom": 0.065, "dopants": {"Lu": {"effective_coordination_number": 5.27, "oxygen_bond_angstrom": 2.216, "share_of_its_oxygens_on_Si": 0.36, "share_of_its_oxygens_on_Hf": 0.72}, "Sc": {"effective_coordination_number": 5.76, "oxygen_bond_angstrom": 2.157, "share_of_its_oxygens_on_Si": 0.27, "share_of_its_oxygens_on_Hf": 0.73}}, "Si_O_Si_bridges": 43, "oxygens_on_one_Si": 10, "O_O_bonds": 0}, "structure_from_the_learned_potentials": {"cell_angstrom": [10.5, 10.5, 29.0], "elements": "Si O Si O Si O Si Si O O O Si O Si O O O Si O O O O Si O Si O O O O Si O O O O O O Si Si Si Si Si O O O O O Si O O O O O O O O O Si O O O Si Si O O O Si O Si O O Si Si O O Hf Hf O O Hf O Hf O O O O Hf Hf O Hf O Hf O O Hf O O O O O Hf O Hf O O O O Hf O O O O Hf O O Hf O O Hf Hf O O Hf O Hf Hf O Hf O O O Hf O O O Hf O O O O O O Hf Hf O O O Lu Lu O O O Lu Lu O Lu O O O O Lu Sc O Sc O", "tags": "01010000111111011111110110011001001011101000011110000010000101001101001012122112212112211222111221112121111122121111221112221212122122122212122211111111111111111111", "positions_angstrom": [[3.743, 9.258, 7.353], [3.128, 5.615, 12.756], [0.996, 9.025, 6.512], [4.21, 4.496, 10.575], [5.669, 6.847, 7.52], [3.729, 0.395, 7.567], [1.188, 6.043, 6.193], [9.689, 3.949, 5.961], [6.898, 9.109, 11.668], [3.398, 4.857, 15.434], [8.294, 4.216, 11.996], [8.715, 1.375, 9.389], [1.142, 8.108, 10.726], [9.603, 3.825, 11.086], [6.398, 7.084, 8.945], [9.518, 8.897, 12.199], [5.092, 6.954, 11.675], [6.597, 8.39, 14.933], [0.017, 4.779, 10.131], [8.727, 0.405, 10.688], [6.963, 7.37, 13.616], [0.252, 3.393, 12.077], [3.985, 4.706, 6.314], [9.968, 1.532, 13.669], [4.456, 5.439, 11.924], [5.349, 4.508, 5.388], [6.988, 3.467, 7.222], [8.966, 2.799, 10.042], [3.83, 10.187, 12.466], [10.188, 5.199, 8.627], [9.614, 4.097, 7.588], [1.798, 1.341, 12.481], [8.946, 6.193, 8.911], [3.477, 3.138, 6.552], [0.32, 6.732, 13.103], [4.702, 2.614, 8.634], [6.561, 7.507, 12.057], [8.425, 9.381, 11.077], [4.705, 2.978, 10.21], [4.295, 1.884, 7.25], [6.803, 3.567, 12.175], [2.595, 9.152, 6.204], [4.532, 5.652, 7.564], [8.241, 4.316, 5.256], [0.747, 9.041, 8.123], [3.862, 1.83, 10.998], [0.541, 8.136, 12.304], [8.504, 8.598, 9.662], [1.269, 9.213, 13.301], [8.18, 1.117, 6.218], [0.695, 7.567, 5.845], [9.844, 1.242, 8.227], [0.072, 10.287, 6.024], [0.232, 5.026, 5.375], [2.117, 10.425, 10.251], [2.716, 5.594, 5.789], [6.854, 4.629, 6.07], [5.634, 1.477, 6.437], [7.288, 1.22, 8.628], [6.23, 2.9, 10.798], [9.772, 1.103, 6.576], [0.782, 2.371, 13.183], [5.046, 8.304, 7.017], [3.22, 8.6, 8.746], [7.64, 6.685, 11.155], [7.871, 7.105, 9.602], [6.85, 6.189, 6.58], [1.771, 9.013, 9.478], [0.929, 5.877, 7.804], [10.278, 2.436, 5.777], [2.879, 0.616, 11.531], [7.044, 1.832, 7.132], [1.442, 3.009, 17.204], [3.017, 2.994, 21.732], [5.808, 1.763, 18.17], [1.769, 6.485, 23.318], [5.872, 4.74, 23.742], [7.384, 7.94, 19.276], [0.545, 9.864, 19.758], [0.622, 4.736, 23.744], [1.769, 2.988, 23.318], [4.376, 1.329, 20.012], [8.267, 2.987, 21.732], [6.688, 2.444, 16.479], [5.461, 10.223, 18.184], [9.68, 8.236, 22.214], [7.019, 2.988, 23.318], [1.474, 4.384, 19.398], [8.487, 2.727, 19.653], [0.624, 8.236, 23.738], [4.431, 8.24, 22.214], [5.546, 9.989, 21.928], [8.713, 5.709, 17.654], [0.195, 4.612, 17.726], [7.638, 7.801, 15.969], [0.624, 1.238, 23.741], [8.266, 6.491, 21.731], [7.248, 1.031, 19.491], [6.785, 3.514, 18.866], [4.096, 6.516, 16.224], [3.065, 4.741, 23.69], [2.359, 6.216, 19.683], [0.295, 6.484, 21.928], [9.286, 4.689, 20.072], [1.953, 0.83, 19.137], [0.144, 9.608, 17.9], [3.501, 9.867, 18.944], [9.796, 8.316, 20.206], [0.297, 2.988, 21.928], [3.015, 9.987, 21.73], [4.105, 1.046, 14.93], [9.682, 4.736, 22.215], [9.862, 1.185, 20.059], [2.062, 8.485, 19.638], [6.526, 9.562, 19.825], [2.428, 7.394, 15.287], [8.316, 1.241, 23.689], [1.768, 9.986, 23.315], [10.289, 10.109, 14.657], [4.715, 8.613, 20.087], [10.317, 8.332, 15.567], [9.682, 1.238, 22.214], [5.873, 1.238, 23.743], [7.017, 6.489, 23.317], [2.979, 2.93, 19.482], [3.066, 8.238, 23.688], [8.902, 6.659, 19.466], [3.065, 1.24, 23.683], [5.765, 5.619, 16.786], [8.313, 4.739, 23.686], [4.431, 4.739, 22.215], [4.052, 2.696, 17.794], [8.316, 8.239, 23.69], [8.265, 9.99, 21.732], [7.223, 4.439, 17.027], [5.545, 2.988, 21.929], [3.016, 6.488, 21.731], [5.874, 8.241, 23.741], [3.872, 4.715, 20.058], [0.293, 9.987, 21.928], [4.987, 8.175, 15.236], [4.433, 1.238, 22.212], [7.019, 9.988, 23.319], [5.545, 6.49, 21.927], [0.458, 5.604, 16.007], [9.202, 0.705, 15.973], [3.036, 9.545, 14.856], [3.029, 2.774, 15.754], [3.034, 6.586, 17.898], [2.93, 9.29, 17.128], [6.86, 2.337, 13.252], [5.479, 0.667, 13.432], [0.254, 1.21, 17.328], [5.708, 4.651, 12.684], [9.138, 6.546, 15.166], [1.35, 0.381, 15.533], [0.438, 6.548, 18.643], [6.782, 9.933, 14.452], [9.364, 3.002, 17.836], [8.246, 2.298, 14.926], [1.236, 7.936, 17.046], [8.301, 4.399, 15.304], [1.815, 5.603, 14.233], [1.5, 3.312, 14.28]]}, "structure_after_r2SCAN": {"cell_angstrom": [10.5, 10.5, 29.0], "elements": "Si O Si O Si O Si Si O O O Si O Si O O O Si O O O O Si O Si O O O O Si O O O O O O Si Si Si Si Si O O O O O Si O O O O O O O O O Si O O O Si Si O O O Si O Si O O Si Si O O Hf Hf O O Hf O Hf O O O O Hf Hf O Hf O Hf O O Hf O O O O O Hf O Hf O O O O Hf O O O O Hf O O Hf O O Hf Hf O O Hf O Hf Hf O Hf O O O Hf O O O Hf O O O O O O Hf Hf O O O Lu Lu O O O Lu Lu O Lu O O O O Lu Sc O Sc O", "tags": "01010000111111011111110110011001001011101000011110000010000101001101001012122112212112211222111221112121111122121111221112221212122122122212122211111111111111111111", "positions_angstrom": [[3.743, 9.258, 7.353], [3.134, 5.545, 12.622], [0.996, 9.025, 6.512], [4.232, 4.428, 10.535], [5.669, 6.847, 7.52], [3.729, 0.395, 7.567], [1.188, 6.043, 6.193], [9.689, 3.949, 5.961], [6.882, 9.101, 11.605], [3.506, 4.759, 15.233], [8.361, 4.235, 11.976], [8.716, 1.382, 9.389], [1.138, 8.063, 10.655], [9.663, 3.818, 11.075], [6.398, 7.084, 8.945], [9.525, 8.855, 12.136], [5.113, 6.92, 11.616], [6.726, 8.403, 14.822], [0.055, 4.784, 10.119], [8.717, 0.406, 10.682], [7.023, 7.34, 13.531], [0.323, 3.351, 12.037], [3.985, 4.706, 6.314], [10.054, 1.376, 13.488], [4.494, 5.397, 11.852], [5.349, 4.508, 5.388], [6.988, 3.467, 7.222], [9.009, 2.799, 10.034], [3.871, 10.026, 12.365], [10.188, 5.199, 8.627], [9.614, 4.097, 7.588], [1.954, 1.343, 12.408], [8.946, 6.193, 8.911], [3.477, 3.138, 6.552], [0.302, 6.672, 13.005], [4.702, 2.614, 8.634], [6.575, 7.486, 11.998], [8.427, 9.372, 11.039], [4.788, 2.937, 10.2], [4.295, 1.884, 7.25], [6.873, 3.577, 12.116], [2.595, 9.152, 6.204], [4.532, 5.652, 7.564], [8.241, 4.316, 5.256], [0.747, 9.041, 8.123], [4.09, 1.692, 11.012], [0.542, 8.076, 12.222], [8.497, 8.616, 9.609], [1.317, 9.156, 13.164], [8.18, 1.117, 6.218], [0.695, 7.567, 5.845], [9.844, 1.242, 8.227], [0.072, 10.287, 6.024], [0.232, 5.026, 5.375], [2.136, 10.417, 10.211], [2.716, 5.594, 5.789], [6.854, 4.629, 6.07], [5.634, 1.477, 6.437], [7.288, 1.22, 8.628], [6.337, 2.961, 10.702], [9.772, 1.103, 6.576], [0.852, 2.28, 13.104], [5.046, 8.304, 7.017], [3.22, 8.6, 8.746], [7.674, 6.686, 11.117], [7.878, 7.118, 9.572], [6.85, 6.189, 6.58], [1.773, 8.999, 9.457], [0.929, 5.877, 7.804], [10.278, 2.436, 5.777], [2.975, 0.538, 11.471], [7.044, 1.832, 7.132], [1.701, 2.919, 17.204], [3.19, 2.88, 21.454], [5.958, 1.669, 17.974], [1.942, 6.372, 23.041], [6.045, 4.627, 23.465], [7.547, 7.837, 19.037], [0.737, 9.744, 19.517], [0.795, 4.623, 23.467], [1.942, 2.874, 23.041], [4.544, 1.238, 19.734], [8.44, 2.874, 21.455], [6.809, 2.353, 16.273], [5.635, 10.125, 17.934], [9.854, 8.122, 21.937], [7.192, 2.875, 23.041], [1.611, 4.333, 19.257], [8.649, 2.617, 19.388], [0.798, 8.123, 23.461], [4.604, 8.126, 21.936], [5.719, 9.876, 21.651], [8.846, 5.625, 17.408], [0.346, 4.523, 17.577], [7.794, 7.823, 15.832], [0.797, 1.125, 23.464], [8.439, 6.378, 21.454], [7.422, 0.929, 19.262], [6.953, 3.419, 18.639], [4.239, 6.437, 15.971], [3.238, 4.628, 23.413], [2.548, 6.125, 19.443], [0.468, 6.371, 21.651], [9.474, 4.575, 19.784], [2.142, 0.702, 18.894], [0.306, 9.514, 17.675], [3.686, 9.76, 18.694], [9.97, 8.213, 19.943], [0.47, 2.875, 21.65], [3.188, 9.874, 21.453], [4.244, 0.977, 14.69], [9.855, 4.623, 21.938], [10.054, 1.086, 19.768], [2.244, 8.363, 19.377], [6.701, 9.46, 19.565], [2.565, 7.299, 15.058], [8.489, 1.128, 23.412], [1.941, 9.873, 23.038], [10.376, 10.012, 14.565], [4.899, 8.49, 19.825], [10.465, 8.218, 15.42], [9.855, 1.125, 21.937], [6.046, 1.125, 23.466], [7.19, 6.375, 23.04], [3.08, 2.846, 19.162], [3.239, 8.125, 23.411], [9.059, 6.567, 19.215], [3.238, 1.126, 23.406], [5.94, 5.554, 16.451], [8.486, 4.626, 23.409], [4.604, 4.626, 21.938], [4.243, 2.628, 17.536], [8.49, 8.125, 23.413], [8.438, 9.876, 21.455], [7.35, 4.346, 16.795], [5.718, 2.875, 21.652], [3.189, 6.375, 21.454], [6.047, 8.127, 23.464], [4.042, 4.608, 19.774], [0.466, 9.874, 21.651], [5.116, 8.184, 15.094], [4.606, 1.125, 21.935], [7.192, 9.875, 23.042], [5.718, 6.377, 21.65], [0.591, 5.504, 15.854], [9.331, 0.615, 15.859], [3.138, 9.489, 14.64], [3.186, 2.674, 15.567], [3.193, 6.474, 17.64], [3.08, 9.194, 16.904], [6.922, 2.298, 13.124], [5.602, 0.566, 13.18], [0.428, 1.132, 17.176], [5.756, 4.638, 12.629], [9.239, 6.47, 15.029], [1.472, 0.321, 15.367], [0.59, 6.466, 18.417], [6.947, 9.934, 14.301], [9.528, 2.911, 17.574], [8.346, 2.168, 14.767], [1.398, 7.827, 16.858], [8.436, 4.28, 15.095], [1.868, 5.514, 14.127], [1.506, 3.188, 14.262]]}, "run_times": ["melt and quench of 2 cells with the learned potential PET-MAD, 64 runs (164 atoms): 2,024 to 5,140 s each on 4 vCPUs (AMD EPYC, Intel Xeon).", "r²SCAN relaxation, 128 runs (164 atoms): 130 to 1,020 s each on 16 vCPUs (AMD EPYC, Intel Xeon).", "HSE06 single point, 4 runs (164 atoms): 425 to 596 s each on 16 vCPUs (AMD EPYC)."]}